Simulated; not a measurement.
{"formula": "BiMnInO6", "space_group": "P-31c", "property": "lattice thermal conductivity", "of": {"temperature_K": 600}, "method": {"name": "the phonons' Boltzmann equation with three-phonon, four-phonon and isotope scattering but none by spins, and wave-like tunnelling between branches, on forces from r²SCAN+U", "program": "The DFT code, phono3py 4.13 and FourPhonon 1.3, with our own scripts for the force constants", "known_error": "In our test of r²SCAN near 300 K on 44 crystals that are bonded in three dimensions, it lay typically 13% above single crystals' measured values and 50% above polycrystals', and one in ten was off by a factor of 2. None of those was a metal or a magnet, or held hydrogen."}, "notes": ["The crystal is taken as perfectly ordered, and any mixing of its elements on one kind of site, as in a solid solution, would usually lower the conductivity, and greatly if their masses differ widely.", "The conductivity is a mean over directions, for the perfect lattice as it is at 0 K, whether or not that survives to this temperature.", "The force constants were fitted to the forces in 40 randomly displaced supercells, with Born charges found by perturbation theory with PBEsol+U, on the crystal as relaxed in that, with a U of 3.9 eV on Mn.", "The strongest bonds set the cubic forces' share, which says little of a loosely held atom.", "The carriers' medians are weighted by the heat that each mode carries, and that of the free path needn't be the product of the other two. These medians follow whichever modes still carry the heat, so more scattering can raise them.", "Branches are counted from the lowest at each wavevector.", "The phonons' mesh has 405 wavevectors, and a listed mode's share of the heat is that of all its equivalent wavevectors together. The modes nearest Γ also stand for the longer waves that the mesh misses, so their shares, and those of the lowest frequencies, depend on the mesh.", "Tunnelling between branches is in the conductivity, and is left out of the shares of the heat and of the medians.", "The heat capacity and the diffusivity too are the vibrations' alone.", "Wavevectors q are in the reciprocal axes of the conventional cell.", "The vibrations are calculated without spin–orbit coupling, which can shift them with such heavy atoms.", "The remaining notes are on the crystal's structure and ground state.", "In our tests on oxides, the gap in r²SCAN with a U missed measured ones by 0.5 eV on average, and was about as often too wide as too narrow.", "r²SCAN+U can choose the wrong magnetic order, or give one to a crystal that really has none."], "structure": {"cell": {"a": 5.2, "c": 9.119}, "sites": [["Bi", "2c", "1/3", "2/3", 0.25], ["Mn", "2d", "2/3", "1/3", 0.25], ["In", "2b", 0, 0, 0], ["O", "12i", 0.0286, 0.3667, 0.6323]], "relaxed_in": "r²SCAN+U (U = 1.7 eV on Mn)", "starting_structure": "a calculated one from the Alexandria database"}, "values": {"conductivity_W_per_m_K": 4.8, "conductivity_by_axis_W_per_m_K": {"a": 4.8, "b": 4.8, "c": 4.6}, "isotopically_pure_conductivity_W_per_m_K": 4.8, "conductivity_in_100_nm_grains_W_per_m_K": 3.4, "conductivity_by_axis_within_one_100_nm_grain_W_per_m_K": {"a": 3.3, "b": 3.3, "c": 3.5}, "frequency_below_which_heat_is_carried_in_100_nm_grains_cm-1": {"50%": 73, "90%": 236}, "percent_of_heat_by_the_lowest_three_branches_in_100_nm_grains": 58, "lattice_thermal_diffusivity_mm2_per_s": 1.5, "isochoric_heat_capacity_MJ_per_m3_K": 3.23, "heat_carriers": {"median_free_path_nm": 31, "median_speed_km_per_s": 2.8, "median_lifetime_ps": 9.8, "percent_of_heat_capacity_that_carries_half_the_heat": 0.63}, "frequency_below_which_heat_is_carried_cm-1": {"50%": 64, "90%": 192}, "percent_of_heat_by_frequency_cm-1": {"0 to 50": 28, "50 to 100": 49, "100 to 150": 8, "150 to 200": 5, "200 to 250": 4, "250 to 300": 1, "300 to 350": 2, "over 350": 4}, "percent_of_heat_by_branch": {"1": 21, "2": 19, "3": 29, "4": 4, "5": 6, "6": 4, "7 to 54": 17}, "modes_that_carry_the_most_heat": [{"branch": 3, "at": "q = (1/9, 0, 0)", "equivalent_wavevectors": 6, "frequency_cm-1": 53, "speed_km_per_s": 6.2, "lifetime_ps": 25, "percent_of_heat": 11.6}, {"branch": 3, "at": "q = (1/9, 0, 1/5)", "equivalent_wavevectors": 12, "frequency_cm-1": 65, "speed_km_per_s": 5.6, "lifetime_ps": 9.9, "percent_of_heat": 6.3}, {"branch": 1, "at": "q = (1/9, 0, 1/5)", "equivalent_wavevectors": 12, "frequency_cm-1": 31, "speed_km_per_s": 2.7, "lifetime_ps": 40, "percent_of_heat": 5.9}, {"branch": 3, "at": "q = (0, 0, 1/5)", "equivalent_wavevectors": 2, "frequency_cm-1": 36, "speed_km_per_s": 4.7, "lifetime_ps": 52, "percent_of_heat": 4.5}, {"branch": 2, "at": "q = (1/9, 0, 0)", "equivalent_wavevectors": 6, "frequency_cm-1": 27, "speed_km_per_s": 3.2, "lifetime_ps": 26, "percent_of_heat": 3.4}, {"branch": 2, "at": "q = (1/9, 0, 1/5)", "equivalent_wavevectors": 12, "frequency_cm-1": 36, "speed_km_per_s": 3.1, "lifetime_ps": 15, "percent_of_heat": 3.0}, {"branch": 1, "at": "q = (1/9, 0, 0)", "equivalent_wavevectors": 6, "frequency_cm-1": 27, "speed_km_per_s": 3.2, "lifetime_ps": 22, "percent_of_heat": 2.8}, {"branch": 1, "at": "q = (1/9, 0, 2/5)", "equivalent_wavevectors": 12, "frequency_cm-1": 46, "speed_km_per_s": 2.5, "lifetime_ps": 25, "percent_of_heat": 2.5}], "heat_capacity_weighted_anharmonic_linewidth_percent_of_frequency": 2.5, "cubic_forces_at_classical_thermal_displacements_percent_of_harmonic": 20, "four_phonon_percent_of_heat_carrying_phonons_scattering": 7, "tunnelling_percent_of_conductivity": 8}, "ground_state": {"method": "r²SCAN+U", "program": "dft", "energy_above_hull_meV_per_atom": 58, "magnetic_order": "antiferromagnetic"}, "notes_on_the_results": {"notes": ["The forces are those of the antiferromagnetic state that was calculated, at 0 K. Its spins then have less symmetry than the crystal, so the fit averages the force constants over their domains, and misses the harmonic forces by 0.8%. Heat that the spins carry is left out, and so is their scattering of phonons. That scattering would lower the lattice's part, above all where the spins are disordered. In our test at 300 K, MnF₂, MnO and MnTe, and NiO and Fe₂O₃ with a U, came out at 0.7 to 1.4 times their measured conductivities, but Cr₂O₃ at 3.4 times.", "The conductivity would be 7% higher without four-phonon scattering, and unchanged in the relaxation-time approximation.", "Our own correction for the longest sound waves, which phono3py's mesh samples poorly, gives 15% of the conductivity.", "The grains' walls are taken to scatter every phonon. The conductivity in grains includes 0.40 W/(m K) of tunnelling, which was calculated again with the walls' scattering added to the modes' widths. The values by axis within one grain include tunnelling.", "Tunnelling isn't calculated again for the mean values without four-phonon scattering and with one isotope of each element, but is held at 0.40 W/(m K).", "By the fitted force constants, the lowest optical mode at Γ is 93 cm⁻¹, moving the atoms mostly perpendicular to c, with 69% of its kinetic energy on Bi, 18% on O and 13% on Mn; and the lowest mode of the waves that double the cell, at M, is 54 cm⁻¹, with 65% of its kinetic energy on Bi and 27% on In. A mode can be low because its atoms are heavy, so these shares needn't show which atom is held most loosely.", "A separate calculation of its harmonic spectrum, by frozen waves, found no imaginary mode at its own wavevectors."]}, "run_times": {"this_property": ["Drawing of randomly displaced supercells: 2 s on 4 vCPUs (AMD EPYC).", "r²SCAN+U single point, 44 runs (spin-polarised): from 39 s (108 atoms, 8 k-points) to 3.7 min (180 atoms, 9 k-points) on 16 vCPUs, summing to 63 min.", "PBEsol+U single point (36 atoms, 24 k-points, spin-polarised): 31 s on 4 vCPUs (AMD EPYC).", "PBEsol+U single point (36 atoms, 90 k-points, spin-polarised): 23 s on 16 vCPUs (AMD EPYC).", "PBEsol+U relaxation (36 atoms, 24 k-points, spin-polarised, 6 steps): 26 s on 16 vCPUs (AMD EPYC).", "PBEsol+U single point with band energies, 2 runs (36 atoms, 90 k-points, spin-polarised): 24 s (bands at 10 k-points) and 36 s (bands at 47 k-points) on 16 vCPUs (AMD EPYC).", "PBEsol+U DFPT permittivity and Born charges with their ground state (36 atoms, 54 k-points, further k-points of its own for the field's response, spin-polarised): 3.0 min on 16 vCPUs (AMD EPYC).", "phono3py and FourPhonon, phonon Boltzmann transport with three-phonon scattering and randomly sampled four-phonon processes, after a fit of force constants to given forces (18 atoms, 405 three-phonon q-points): 3.3 min on 16 vCPUs (AMD EPYC).", "Together these used 19 vCPU-hours."]}}